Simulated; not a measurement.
{"series": "recombinative desorption, as the site's atoms change (reaction: Br* + H* → HBr(g); crystal: Si; face: (001)-2×1; cover of the other sites: Cl; site: the two atoms of one dimer)", "what_changes": "the site's atoms", "about": "These values are gathered from the members' own records, and the series may have further members that aren't given here. A pair of members is compared in the methods that have both. The methods disagree on it if two put it in opposite orders, each by more than any stated margin, and it's otherwise too close to tell if one is within that margin. Signs are counted likewise. A percentage is null where the mean size is within the margin. Agreement between methods doesn't show that they're right.", "quantities": [{"quantity": "the barrier from the lowest earlier minimum on the surface to the saddle, in eV", "methods_and_checks": [{"for": ["at the two atoms of one dimer (Ge–Br and Ge–H)", "at the two atoms of one dimer (Si–Br and Si–H)"], "about": "Plane-wave PAW DFT on slabs in VASP 6.6.1, with no zero-point terms. A learned potential proposed the structures, r²SCAN+rVV10 converged them, and any other method is a single point on those. This sort of step missed our check against measurements. Against 6 measured barriers to the desorption of H₂ from Si, Ge and diamond, and of HCl and HBr from Ge, with zero-point terms added and the lowest of our mechanisms for each, r²SCAN+rVV10 was off by 0.33 eV on average (15% of their mean size), and too high in 4. On the same structures the error was 0.34 eV (15%) in HSE06-D3(BJ), 0.43 eV (19%) in rev-vdW-DF2, 0.49 eV (21%) in RPBE. Of 8 differences over 0.3 eV between those cases, r²SCAN+rVV10 had the right sign in 8, and was off by 0.63 eV (39%) on average. Most of the references rest on desorption peaks with an assumed prefactor, and are uncertain by about 15%. The largest misses, on diamond, are each for one mechanism. These checks, and any counts of repeated searches, are from calculations in our DFT code, another code. On our DFT code's structures for 81 cases, VASP's barriers and energies differed from that code's by a mean 0.016 eV in r²SCAN+rVV10 (1.4% of their mean size), by 0.009 eV or less in HSE06-D3(BJ) and RPBE (under 1%), and by 0.031 eV in rev-vdW-DF2 (3%). In the 38 quickest of 64 cases that were repeated whole, r²SCAN+rVV10's values differed by a median 0.013 eV (1%). But three of those searches ended with another path or site, and had values up to fourfold, or 1.5 eV, apart. RPBE has no dispersion term, so can put a state that dispersion binds, as it does a large adsorbed molecule, far too high. The methods' agreement is therefore also counted without it. A value “on a cluster” is a hybrid's on the slab, corrected to the named method on a cluster that is cut from it, and so isn't independent of that hybrid's."}, {"for": ["at the two atoms of one dimer (Si–Br and Ge–H)"], "about": "Plane-wave PAW DFT on slabs in VASP 6.6.1, with no zero-point terms. A learned potential proposed the structures, r²SCAN+rVV10 converged them, and any other method is a single point on those. This sort of step missed our check against measurements. Against 6 measured barriers to the desorption of H₂ from Si, Ge and diamond, and of HCl and HBr from Ge, with zero-point terms added and the lowest of our mechanisms for each, r²SCAN+rVV10 was off by 0.33 eV on average (15% of their mean size), and too high in 4. On the same structures the error was 0.34 eV (15%) in HSE06-D3(BJ), 0.43 eV (19%) in rev-vdW-DF2, 0.49 eV (21%) in RPBE. Of 8 differences over 0.3 eV between those cases, r²SCAN+rVV10 had the right sign in 8, and was off by 0.63 eV (39%) on average. Most of the references rest on desorption peaks with an assumed prefactor, and are uncertain by about 15%. The largest misses, on diamond, are each for one mechanism. These checks, and any counts of repeated searches, are from calculations in our DFT code, another code. On our DFT code's structures for 81 cases, VASP's barriers and energies differed from that code's by a mean 0.016 eV in r²SCAN+rVV10 (1.4% of their mean size), by 0.009 eV or less in HSE06-D3(BJ) and RPBE (under 1%), and by 0.031 eV in rev-vdW-DF2 (3%). In the 38 quickest of 64 cases that were repeated whole, r²SCAN+rVV10's values differed by a median 0.013 eV (1%). But three of those searches ended with another path or site, and had values up to fourfold, or 1.5 eV, apart. RPBE has no dispersion term, so can put a state that dispersion binds, as it does a large adsorbed molecule, far too high. The methods' agreement is therefore also counted without it."}], "members": [{"member": "at the two atoms of one dimer (Ge–Br and Ge–H)", "r²SCAN+rVV10": 1.76, "HSE06-D3(BJ)": 1.73, "rev-vdW-DF2": 1.48, "RPBE": 1.47, "ωB97M-V on a cluster": 1.86}, {"member": "at the two atoms of one dimer (Si–Br and Ge–H)", "note": "No path was found."}, {"member": "at the two atoms of one dimer (Si–Br and Si–H)", "note": "Its own record lists a doubt. Its saddle is very loose, or another motion's.", "r²SCAN+rVV10": 2.6, "HSE06-D3(BJ)": 2.52, "rev-vdW-DF2": 2.32, "RPBE": 2.35, "ωB97M-V on a cluster": 2.58}], "agreement": {"margin": 0.03, "all methods but RPBE and ωB97M-V on a cluster": {"on_each_member's_sign": {"agree": 2, "disagree": 0}, "on_each_pair's_order": {"agree": 1, "disagree": 0}}, "all methods": {"on_each_member's_sign": {"agree": 2, "disagree": 0}, "on_each_pair's_order": {"agree": 1, "disagree": 0}}, "HSE06-D3(BJ) against r²SCAN+rVV10": {"on_each_member's_sign": {"agree": 2, "disagree": 0}, "on_each_pair's_order": {"agree": 1, "disagree": 0}, "mean_difference": -0.055, "mean_absolute_difference_as_percent_of_the_mean_size": 2.5, "mean_absolute_difference_in_changes_between_members_as_percent_of_their_mean_size": 6.0}, "rev-vdW-DF2 against r²SCAN+rVV10": {"on_each_member's_sign": {"agree": 2, "disagree": 0}, "on_each_pair's_order": {"agree": 1, "disagree": 0}, "mean_difference": -0.28, "mean_absolute_difference_as_percent_of_the_mean_size": 12.8, "mean_absolute_difference_in_changes_between_members_as_percent_of_their_mean_size": 0.0}, "RPBE against r²SCAN+rVV10": {"on_each_member's_sign": {"agree": 2, "disagree": 0}, "on_each_pair's_order": {"agree": 1, "disagree": 0}, "mean_difference": -0.27, "mean_absolute_difference_as_percent_of_the_mean_size": 12.4, "mean_absolute_difference_in_changes_between_members_as_percent_of_their_mean_size": 4.8}, "ωB97M-V on a cluster against r²SCAN+rVV10": {"on_each_member's_sign": {"agree": 2, "disagree": 0}, "on_each_pair's_order": {"agree": 1, "disagree": 0}, "mean_difference": 0.04, "mean_absolute_difference_as_percent_of_the_mean_size": 2.8, "mean_absolute_difference_in_changes_between_members_as_percent_of_their_mean_size": 14.3}}}, {"quantity": "the largest rise on the whole way from the reactants to the products, any desorption included, in eV", "methods_and_checks": [{"for": ["at the two atoms of one dimer (Ge–Br and Ge–H)", "at the two atoms of one dimer (Si–Br and Si–H)"], "about": "Plane-wave PAW DFT on slabs in VASP 6.6.1, with no zero-point terms. A learned potential proposed the structures, r²SCAN+rVV10 converged them, and any other method is a single point on those. This sort of step missed our check against measurements. Against 6 measured barriers to the desorption of H₂ from Si, Ge and diamond, and of HCl and HBr from Ge, with zero-point terms added and the lowest of our mechanisms for each, r²SCAN+rVV10 was off by 0.33 eV on average (15% of their mean size), and too high in 4. On the same structures the error was 0.34 eV (15%) in HSE06-D3(BJ), 0.43 eV (19%) in rev-vdW-DF2, 0.49 eV (21%) in RPBE. Of 8 differences over 0.3 eV between those cases, r²SCAN+rVV10 had the right sign in 8, and was off by 0.63 eV (39%) on average. Most of the references rest on desorption peaks with an assumed prefactor, and are uncertain by about 15%. The largest misses, on diamond, are each for one mechanism. These checks, and any counts of repeated searches, are from calculations in our DFT code, another code. On our DFT code's structures for 81 cases, VASP's barriers and energies differed from that code's by a mean 0.016 eV in r²SCAN+rVV10 (1.4% of their mean size), by 0.009 eV or less in HSE06-D3(BJ) and RPBE (under 1%), and by 0.031 eV in rev-vdW-DF2 (3%). In the 38 quickest of 64 cases that were repeated whole, r²SCAN+rVV10's values differed by a median 0.013 eV (1%). But three of those searches ended with another path or site, and had values up to fourfold, or 1.5 eV, apart. RPBE has no dispersion term, so can put a state that dispersion binds, as it does a large adsorbed molecule, far too high. The methods' agreement is therefore also counted without it. A value “on a cluster” is a hybrid's on the slab, corrected to the named method on a cluster that is cut from it, and so isn't independent of that hybrid's."}, {"for": ["at the two atoms of one dimer (Si–Br and Ge–H)"], "about": "Plane-wave PAW DFT on slabs in VASP 6.6.1, with no zero-point terms. A learned potential proposed the structures, r²SCAN+rVV10 converged them, and any other method is a single point on those. This sort of step missed our check against measurements. Against 6 measured barriers to the desorption of H₂ from Si, Ge and diamond, and of HCl and HBr from Ge, with zero-point terms added and the lowest of our mechanisms for each, r²SCAN+rVV10 was off by 0.33 eV on average (15% of their mean size), and too high in 4. On the same structures the error was 0.34 eV (15%) in HSE06-D3(BJ), 0.43 eV (19%) in rev-vdW-DF2, 0.49 eV (21%) in RPBE. Of 8 differences over 0.3 eV between those cases, r²SCAN+rVV10 had the right sign in 8, and was off by 0.63 eV (39%) on average. Most of the references rest on desorption peaks with an assumed prefactor, and are uncertain by about 15%. The largest misses, on diamond, are each for one mechanism. These checks, and any counts of repeated searches, are from calculations in our DFT code, another code. On our DFT code's structures for 81 cases, VASP's barriers and energies differed from that code's by a mean 0.016 eV in r²SCAN+rVV10 (1.4% of their mean size), by 0.009 eV or less in HSE06-D3(BJ) and RPBE (under 1%), and by 0.031 eV in rev-vdW-DF2 (3%). In the 38 quickest of 64 cases that were repeated whole, r²SCAN+rVV10's values differed by a median 0.013 eV (1%). But three of those searches ended with another path or site, and had values up to fourfold, or 1.5 eV, apart. RPBE has no dispersion term, so can put a state that dispersion binds, as it does a large adsorbed molecule, far too high. The methods' agreement is therefore also counted without it."}], "members": [{"member": "at the two atoms of one dimer (Ge–Br and Ge–H)", "r²SCAN+rVV10": 2.28, "HSE06-D3(BJ)": 2.32, "rev-vdW-DF2": 1.98, "RPBE": 1.48, "ωB97M-V on a cluster": 2.34}, {"member": "at the two atoms of one dimer (Si–Br and Ge–H)", "note": "No path was found."}, {"member": "at the two atoms of one dimer (Si–Br and Si–H)", "note": "Its own record lists a doubt.", "r²SCAN+rVV10": 3.11, "HSE06-D3(BJ)": 3.11, "rev-vdW-DF2": 2.87, "RPBE": 2.39, "ωB97M-V on a cluster": 3.17}], "agreement": {"margin": 0.03, "all methods but RPBE and ωB97M-V on a cluster": {"on_each_member's_sign": {"agree": 2, "disagree": 0}, "on_each_pair's_order": {"agree": 1, "disagree": 0}}, "all methods": {"on_each_member's_sign": {"agree": 2, "disagree": 0}, "on_each_pair's_order": {"agree": 1, "disagree": 0}}, "HSE06-D3(BJ) against r²SCAN+rVV10": {"on_each_member's_sign": {"agree": 2, "disagree": 0}, "on_each_pair's_order": {"agree": 1, "disagree": 0}, "mean_difference": 0.02, "mean_absolute_difference_as_percent_of_the_mean_size": 0.7, "mean_absolute_difference_in_changes_between_members_as_percent_of_their_mean_size": 4.8}, "rev-vdW-DF2 against r²SCAN+rVV10": {"on_each_member's_sign": {"agree": 2, "disagree": 0}, "on_each_pair's_order": {"agree": 1, "disagree": 0}, "mean_difference": -0.27, "mean_absolute_difference_as_percent_of_the_mean_size": 10.0, "mean_absolute_difference_in_changes_between_members_as_percent_of_their_mean_size": 7.2}, "RPBE against r²SCAN+rVV10": {"on_each_member's_sign": {"agree": 2, "disagree": 0}, "on_each_pair's_order": {"agree": 1, "disagree": 0}, "mean_difference": -0.76, "mean_absolute_difference_as_percent_of_the_mean_size": 28.2, "mean_absolute_difference_in_changes_between_members_as_percent_of_their_mean_size": 9.6}, "ωB97M-V on a cluster against r²SCAN+rVV10": {"on_each_member's_sign": {"agree": 2, "disagree": 0}, "on_each_pair's_order": {"agree": 1, "disagree": 0}, "mean_difference": 0.06, "mean_absolute_difference_as_percent_of_the_mean_size": 2.2, "mean_absolute_difference_in_changes_between_members_as_percent_of_their_mean_size": 0.0}}}, {"quantity": "the reaction energy, in eV", "methods_and_checks": [{"for": ["at the two atoms of one dimer (Ge–Br and Ge–H)", "at the two atoms of one dimer (Si–Br and Si–H)"], "about": "Plane-wave PAW DFT on slabs in VASP 6.6.1, with no zero-point terms. A learned potential proposed the structures, r²SCAN+rVV10 converged them, and any other method is a single point on those. This sort of step missed our check against measurements. Against 6 measured barriers to the desorption of H₂ from Si, Ge and diamond, and of HCl and HBr from Ge, with zero-point terms added and the lowest of our mechanisms for each, r²SCAN+rVV10 was off by 0.33 eV on average (15% of their mean size), and too high in 4. On the same structures the error was 0.34 eV (15%) in HSE06-D3(BJ), 0.43 eV (19%) in rev-vdW-DF2, 0.49 eV (21%) in RPBE. Of 8 differences over 0.3 eV between those cases, r²SCAN+rVV10 had the right sign in 8, and was off by 0.63 eV (39%) on average. Most of the references rest on desorption peaks with an assumed prefactor, and are uncertain by about 15%. The largest misses, on diamond, are each for one mechanism. These checks, and any counts of repeated searches, are from calculations in our DFT code, another code. On our DFT code's structures for 81 cases, VASP's barriers and energies differed from that code's by a mean 0.016 eV in r²SCAN+rVV10 (1.4% of their mean size), by 0.009 eV or less in HSE06-D3(BJ) and RPBE (under 1%), and by 0.031 eV in rev-vdW-DF2 (3%). In the 38 quickest of 64 cases that were repeated whole, r²SCAN+rVV10's values differed by a median 0.013 eV (1%). But three of those searches ended with another path or site, and had values up to fourfold, or 1.5 eV, apart. RPBE has no dispersion term, so can put a state that dispersion binds, as it does a large adsorbed molecule, far too high. The methods' agreement is therefore also counted without it. A value “on a cluster” is a hybrid's on the slab, corrected to the named method on a cluster that is cut from it, and so isn't independent of that hybrid's."}, {"for": ["at the two atoms of one dimer (Si–Br and Ge–H)"], "about": "Plane-wave PAW DFT on slabs in VASP 6.6.1, with no zero-point terms. A learned potential proposed the structures, r²SCAN+rVV10 converged them, and any other method is a single point on those. This sort of step missed our check against measurements. Against 6 measured barriers to the desorption of H₂ from Si, Ge and diamond, and of HCl and HBr from Ge, with zero-point terms added and the lowest of our mechanisms for each, r²SCAN+rVV10 was off by 0.33 eV on average (15% of their mean size), and too high in 4. On the same structures the error was 0.34 eV (15%) in HSE06-D3(BJ), 0.43 eV (19%) in rev-vdW-DF2, 0.49 eV (21%) in RPBE. Of 8 differences over 0.3 eV between those cases, r²SCAN+rVV10 had the right sign in 8, and was off by 0.63 eV (39%) on average. Most of the references rest on desorption peaks with an assumed prefactor, and are uncertain by about 15%. The largest misses, on diamond, are each for one mechanism. These checks, and any counts of repeated searches, are from calculations in our DFT code, another code. On our DFT code's structures for 81 cases, VASP's barriers and energies differed from that code's by a mean 0.016 eV in r²SCAN+rVV10 (1.4% of their mean size), by 0.009 eV or less in HSE06-D3(BJ) and RPBE (under 1%), and by 0.031 eV in rev-vdW-DF2 (3%). In the 38 quickest of 64 cases that were repeated whole, r²SCAN+rVV10's values differed by a median 0.013 eV (1%). But three of those searches ended with another path or site, and had values up to fourfold, or 1.5 eV, apart. RPBE has no dispersion term, so can put a state that dispersion binds, as it does a large adsorbed molecule, far too high. The methods' agreement is therefore also counted without it."}], "members": [{"member": "at the two atoms of one dimer (Ge–Br and Ge–H)", "r²SCAN+rVV10": 2.28, "HSE06-D3(BJ)": 2.32, "rev-vdW-DF2": 1.98, "RPBE": 1.48, "ωB97M-V on a cluster": 2.34}, {"member": "at the two atoms of one dimer (Si–Br and Ge–H)", "r²SCAN+rVV10": 2.71, "HSE06-D3(BJ)": 2.73, "rev-vdW-DF2": 2.41, "RPBE": 1.91}, {"member": "at the two atoms of one dimer (Si–Br and Si–H)", "note": "Its own record lists a doubt.", "r²SCAN+rVV10": 3.11, "HSE06-D3(BJ)": 3.11, "rev-vdW-DF2": 2.87, "RPBE": 2.39, "ωB97M-V on a cluster": 3.17}], "agreement": {"margin": 0.03, "all methods but RPBE and ωB97M-V on a cluster": {"on_each_member's_sign": {"agree": 3, "disagree": 0}, "on_each_pair's_order": {"agree": 3, "disagree": 0}}, "all methods": {"on_each_member's_sign": {"agree": 3, "disagree": 0}, "on_each_pair's_order": {"agree": 3, "disagree": 0}}, "HSE06-D3(BJ) against r²SCAN+rVV10": {"on_each_member's_sign": {"agree": 3, "disagree": 0}, "on_each_pair's_order": {"agree": 3, "disagree": 0}, "mean_difference": 0.02, "mean_absolute_difference_as_percent_of_the_mean_size": 0.7, "mean_absolute_difference_in_changes_between_members_as_percent_of_their_mean_size": 4.8}, "rev-vdW-DF2 against r²SCAN+rVV10": {"on_each_member's_sign": {"agree": 3, "disagree": 0}, "on_each_pair's_order": {"agree": 3, "disagree": 0}, "mean_difference": -0.28, "mean_absolute_difference_as_percent_of_the_mean_size": 10.4, "mean_absolute_difference_in_changes_between_members_as_percent_of_their_mean_size": 7.2}, "RPBE against r²SCAN+rVV10": {"on_each_member's_sign": {"agree": 3, "disagree": 0}, "on_each_pair's_order": {"agree": 3, "disagree": 0}, "mean_difference": -0.773, "mean_absolute_difference_as_percent_of_the_mean_size": 28.6, "mean_absolute_difference_in_changes_between_members_as_percent_of_their_mean_size": 9.6}, "ωB97M-V on a cluster against r²SCAN+rVV10": {"on_each_member's_sign": {"agree": 2, "disagree": 0}, "on_each_pair's_order": {"agree": 1, "disagree": 0}, "mean_difference": 0.06, "mean_absolute_difference_as_percent_of_the_mean_size": 2.2, "mean_absolute_difference_in_changes_between_members_as_percent_of_their_mean_size": 0.0}}}]}